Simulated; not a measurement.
{"formula": "InP", "space_group": "F-43m", "property": "point defect", "of": {"defect": "Ru on In's site"}, "method": {"name": "HSE06 supercell at one k-point, with the atoms relaxed from where r²SCAN+rVV10 left them after a search in PBEsol, and corrected for its size, with r²SCAN+rVV10's changes of energy in a larger supercell of 128 atoms", "program": "VASP 6.6.1, with our DFT code for the band gap and the permittivities, and pydefect 0.10.1 for the correction", "known_error": "This sort of defect wasn't checked systematically, but donors' levels deeper than 0.1 eV were 0.3 eV from measured ones on average, and anion vacancies' 0.5 eV; those tests had no larger supercell and no relaxation in the hybrid. This method failed a later check on impurities of many sorts, though it would have passed without the cases in Ge. It missed 11 of 52 measured levels, and we allowed at most a fifth. With each missed one put at a band edge, it was off by 17% of the gap on average, and a guess of mid-gap by 24%. That leaves out 54 more, which it hadn't settled or hadn't been run for. Of the 33 in hosts other than Ge it missed 2, and was off by 9%, against that guess's 24%."}, "notes": ["Charges from +1 to −3 were calculated, in a supercell of 54 atoms whose images lie 12.5 Å apart. There, at one mean-value k-point, away from Γ, VASP relaxed 16 defect structures with PBEsol, and then, with r²SCAN+rVV10, the best at each charge that the defect held. A relaxation stops, often at its first step in the second functional, once it is predicted to gain under 4 meV more in the first or 8 meV in the second, and that gain is counted. One that runs out of steps may have up to 50 meV left. The size correction (after Kumagai and Oba) uses a static permittivity of 12.5.", "Where Ru has a partly filled d or f shell, its levels are less sure, since its starting structures and spins are r²SCAN's, and a hybrid too can misplace such a shell.", "Only the nearest neighbours are listed, so longer bonds may be left out."], "caution": "Some of these results are doubtful; see the notes after them.", "values": {"host_band_gap_eV": 1.42}, "structure": {"cell": {"a": 5.886}, "sites": [["In", "4a", 0, 0, 0], ["P", "4c", 0.25, 0.25, 0.25]], "relaxed_in": "r²SCAN+rVV10", "starting_structure": "a measured one from the Crystallography Open Database"}, "ground_state": {"method": "r²SCAN+rVV10", "program": "our DFT code", "energy_above_hull_meV_per_atom": 0, "magnetic_order": "none"}, "notes_on_the_results": {"notes": ["VASP then relaxed the perfect cell and six of the defect's structures in HSE06, on the same lattice but without dispersion forces. The perfect cell's atoms hardly moved. The valence-band top is the perfect cell's highest level, moved by r²SCAN's step from its k-point to the true top, and the gap of 1.4 eV is HSE06's by our DFT code.", "With r²SCAN+rVV10, VASP also relaxed the states that are stable or nearly so in a larger supercell, of 128 atoms whose images lie 16.6 Å apart, and corrected them likewise. That changed their energies by −0.09 eV at +1, +0.06 eV at 0, +0.17 eV at −1 and +0.19 eV at −2. HSE06 wasn't run in that cell, and its energies at those charges are given the same changes. A still larger cell might move a level by up to as much again, either way.", "As the Fermi level rises through the gap, the defect's charge goes from +1 to 0, then −1. (+1/0) lies 0.79 eV above the valence-band top and 0.63 eV below the conduction-band bottom. (0/−1) lies 1.34 eV above the valence-band top and 0.08 eV below the conduction-band bottom.", "Counting from the valence-band top, the study from r²SCAN+rVV10's energies, in the same gap, has (+1/0) at 0.79 eV; (0/−1) at 1.28 eV.", "At a charge of −1, it has 4 P at 2.29 Å, where In had 4 P at 2.55 Å. At a charge of 0, with one unpaired electron and 71% of the atoms' spin on one Ru, it has 4 P at 2.30 to 2.33 Å, where In had 4 P at 2.55 Å. At a charge of +1, it has 4 P at 2.30 Å, where In had 4 P at 2.55 Å.", "The defect's own relaxation in HSE06 gained 0.00 eV at +1, 0.01 eV at 0, 0.01 eV at −1, 0.01 eV at −2 and 0.01 eV at −3.", "At a charge of 0 the defect can capture a hole from the valence-band top, which frees 0.79 eV. The atoms then move, by 2.5 amu^½ Å in mass-weighted distance, and give 0.22 eV to phonons, so the emission peaks at 0.57 eV. Of that relaxation, 0.05 eV is the correction for the cell's size, mostly for the ions' polarisation beyond it. The motion and its forces are only those within the cell. By the forces that set off that motion, the phonons' mean energy is 28 meV, and so the Huang–Rhys factor is 7.7. That makes the band 0.18 eV wide at half its height in the cold, and 0.26 eV at 300 K. The two states' parabolas cross 0.37 eV up, which is the classical barrier to capture without light. Any error in HSE06's gap passes into these energies. Stiff modes rule the phonons' mean energy, so the Huang–Rhys factor is a lower bound. In our one test, HSE06 put the emission of C in GaN 0.6 eV too low.", "The level (0/−1) lies so near the conduction-band bottom that the charge −1 may not be stable.", "The remaining notes are on the crystal's structure and ground state.", "At its size, the gap in r²SCAN+rVV10 is typically 20 to 40% too narrow, by our tests, and can be under half the real one."]}, "run_times": {"this_property": ["Our DFT code, r²SCAN single point, 2 runs (2 atoms): 2 s (6×6×6 k-mesh) and 3 s (9×9×9 k-mesh) on 4 vCPUs (Intel Xeon).", "Our DFT code, r²SCAN single point with band energies, 3 runs (2 atoms): from 4 s (7×7×7 k-mesh, bands at 4 k-points) to 7 s (6×6×6 k-mesh, bands at 45 k-points) on 4 vCPUs, summing to 17 s.", "Our DFT code, HSE06 single point with band energies (2 atoms, 7×7×7 k-mesh, bands at 2 k-points): 11 s on 16 vCPUs (AMD EPYC).", "Our DFT code, r²SCAN DFPT Γ-point phonons, permittivity and Born charges with their ground state (2 atoms, 432 k-points, 2,000-point k-mesh for the density and further k-points of its own for the field's response): 14 s on 4 vCPUs (AMD EPYC).", "pydefect, finite-size charge corrections, 34 runs: 2 to 3 s each on 4 vCPUs, summing to 71 s.", "Its runs, timed or not, include those on the perfect crystal, and the semilocal search for the defect's structures."]}}